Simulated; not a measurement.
{"film": "amorphous Ga–Zn oxide (Ga:Zn = 2:1)", "defect": "one H in an oxygen vacancy", "method": "Plane-wave PAW DFT in VASP 6.6.1, with the potentials In_d, Ga_d_GW, Zn, O and H, at 450 eV, in a periodic amorphous cell of about 72 metal atoms, made self-consistent at the one k-point (¼, ¼, ¼). Each run begins with a rough one in PBEsol, which in a charged cell gives a BRMIX warning, as it starts from neutral atoms. Every run is a single point at a structure that r²SCAN relaxed in our DFT code, in a cell that a learned potential had quenched. A defect's structure is a minimum from a search about one site. It needn't be the lowest there, nor its charge the stable one. The cell has one defect for about 100 O, and a uniform background cancels any charge. Its O are matched to the perfect film's by the least movement, which also names any vacant site, and a distance from the defect is from the nearest of that site and its H. r²SCAN and LAK are meta-GGAs, and HSE06 is a screened hybrid. A quadrupole coupling, as NMR sees it, is C_Q = eQV_zz/h, where V_zz is the largest principal value in size of the electric field gradient at the nucleus, with the atoms at rest and no spin. η is that tensor's asymmetry, from 0 to 1, and near 1 the sign of C_Q means little. Q is 2.85783 for ²H, −25.58 for ¹⁷O, 772 for ¹¹⁵In, 107 for ⁷¹Ga and 122 for ⁶⁷Zn, in mb (Pyykkö, Mol. Phys. 116, 1328, 2018), the last good to 8%. The cores are frozen, so their polarisation is left out. The atoms described are any H, any hydroxyl's O, the nearest metal to any H on metal and, where electrons are trapped, the nearby metal or pair of metals whose spheres gain most s electrons in r²SCAN. Beside an H, those must also match the metals that hold the electrons in our DFT code. If that leaves no O or no metal, the most changed one is added, which is that within 4 Å whose 1s level the defect moves most, up or down. In, Ga and Zn count as bonded to O within 2.65, 2.35 and 2.5 Å, and to H within 2.45, 2.2 and 2.25, and H to O within 1.3.", "film's_making": "The film is modelled by 8 cubic, periodic and stoichiometric cells of 168 atoms, with no surface and no hydrogen of their own. A learned potential cooled each from a melt, at 10 K/ps from 1,900 to 700 K, at no pressure. r²SCAN relaxed the cells to zero pressure, though a cube keeps a shear stress of about 1 GPa, and aged them: it put a vacancy (neutral, and +2) or a proton at each O, or a hydride beside each metal atom, relaxed, undid that and relaxed again, and kept any form that was over 0.04 eV lower with no O–O or metal–metal bond. A wider search can still find lower ones. A sputtered or ALD film isn't made so, and its structure may differ.", "known_errors": "Against PySCF's r²SCAN with all electrons in 11 small molecules, the gradients at In, Ga and Zn were on average 10 to 12% too small with the usual potentials, and 2 to 4% with semicore ones, which free the next s and p shells. With either they were about 4% too small at O, and 3% too large at H. In four cells of amorphous InGaZnO₄, semicore potentials raised In's by 10%, Ga's by 9% and Zn's by 4%. No value here is corrected for that. In five defects' cells with the usual potentials, a cutoff of 600 eV or four k-points moved an element's in r²SCAN by under 1% on average. No larger cell was tried, and no second code has repeated a film.", "lab_check": "Against seven measured couplings of Zn, Ga and O in crystalline oxides and hydroxides, r²SCAN's median miss was 20%, which misses our bar of 15%, LAK's 20% and HSE06's 18%. r²SCAN's were 20 to 26% too small at three Ga, 43% at the one Zn, and up to 17% too large at three O. With semicore potentials, which we tried afterwards, its median miss was 18%. We found none at In or H, or in a film.", "series": "Quadrupole couplings: single H atoms in oxygen vacancies in amorphous Ga–Zn oxide (Ga:Zn = 2:1)", "cell": {"name": "cell 1, site 114", "atoms_with_no_defect": "Ga48 Zn24 O96", "side_Å": 12.83, "film's_density_g/cm³": 5.08}, "charge": "−1", "hydrogen_is": "H on metal", "metals_about_the_vacant_site_in_the_perfect_film": "Ga3", "atoms_within_4_Å_of_the_defect_or_described_below,_by_their_numbers_in_this_cell,_xyz_in_Å": "the vacant site: 2.52 0.41 0.59; H 167: 0.00 0.00 0.00; Ga 32: 3.50 0.17 1.60; Ga 20: 0.82 -1.02 0.82; Ga 45: 2.47 1.85 0.00; O 86: 2.37 -1.38 1.90; O 147: 1.29 -2.13 -0.67; O 139: 0.17 0.06 2.58; O 84: 0.75 2.39 0.95; O 159: 4.08 1.38 -1.39; O 109: 1.52 1.75 -1.73; O 108: 3.83 0.94 3.25; O 102: -0.44 -2.51 1.62; O 133: 5.31 -0.56 1.55; O 149: 3.12 3.60 0.35; Ga 30: 0.25 1.90 2.67; Ga 47: -1.05 -1.22 2.93; Ga 37: -0.55 3.35 0.09; O 136: 4.48 -1.94 -0.90; Zn 58: 2.83 -2.05 -1.80; Ga 4: 0.04 -3.21 -1.35; O 165: -1.04 3.00 -1.61; Ga 33: 2.95 1.29 -2.83; Ga 35: 0.18 2.39 -2.87; O 119: -2.08 3.00 0.99; O 158: -1.79 -3.16 -1.17; O 91: 6.02 2.07 0.47; O 161: 2.77 -0.57 -3.17; O 112: 1.59 2.61 3.72", "about_this_form": ["Its H is bonded as at charge +1, and metals nearby trap the two further electrons. Except in Ga-rich films with no In, such forms nearly always lie over their site's form at +1 in HSE06, even with the Fermi level at the conduction edge."], "nuclei": [{"nucleus": "²H of atom 167", "is": "an H on metal", "neighbours_(and_how_many_O_each_metal_has)": "Ga at 1.54 Å (4 O); nearest O at 2.58 and 2.59 Å", "C_Q_MHz": {"r²SCAN": 0.077, "LAK": 0.081, "HSE06": 0.078}, "η": {"r²SCAN": 0.01, "LAK": 0.01, "HSE06": 0.01}}, {"nucleus": "¹⁷O of atom 139", "is": "the most changed O within 4 Å", "neighbours_(and_how_many_O_each_metal_has)": "Ga at 1.81 Å (4 O), Ga at 1.85 Å (4 O), Ga at 2.17 Å (4 O)", "from_the_defect_Å": 2.59, "in_the_perfect_film": "Ga at 1.86 Å (4 O), Ga at 1.88 Å (4 O), Ga at 1.92 Å (4 O)", "moved_from_there_Å": 0.47, "in_the_perfect_film_in_r²SCAN": {"C_Q_MHz": 6.11, "η": 0.32}, "C_Q_MHz": {"r²SCAN": -5.57, "LAK": -5.26, "HSE06": -5.79}, "η": {"r²SCAN": 0.84, "LAK": 0.85, "HSE06": 0.82}}, {"nucleus": "⁷¹Ga of atom 20", "is": "the nearest metal to an H on metal", "neighbours": "O at 1.91, 1.92, 2.11 and 2.17 Å; H at 1.54 Å; nearest metal Ga at 2.83 Å", "from_the_defect_Å": 1.54, "in_the_perfect_film": "O at 1.83, 1.87, 1.88 and 1.90 Å; nearest metal Ga at 2.77 Å", "moved_from_there_Å": 0.44, "in_the_perfect_film_in_r²SCAN": {"C_Q_MHz": -20.0, "η": 0.48}, "C_Q_MHz": {"r²SCAN": 39.8, "LAK": 39.9, "HSE06": -40.4}, "η": {"r²SCAN": 0.98, "LAK": 0.98, "HSE06": 1.0}}, {"nucleus": "⁷¹Ga of atom 32", "is": "a metal with a share of the trapped electrons", "neighbours": "O at 1.86, 1.94 and 1.95 Å; nearest metal Ga at 2.53 Å", "from_the_defect_Å": 1.42, "in_the_perfect_film": "O at 1.79, 1.84, 1.84 and 1.91 Å; nearest metal Ga at 2.77 Å", "moved_from_there_Å": 0.5, "s_electrons_gained_in_r²SCAN": 0.1, "in_the_perfect_film_in_r²SCAN": {"C_Q_MHz": 23.5, "η": 0.52}, "C_Q_MHz": {"r²SCAN": -23.9, "LAK": -25.3, "HSE06": -25.0}, "η": {"r²SCAN": 0.6, "LAK": 0.58, "HSE06": 0.59}}, {"nucleus": "⁷¹Ga of atom 45", "is": "a metal with a share of the trapped electrons", "neighbours": "O at 1.90, 1.98, 2.03 and 2.18 Å; nearest metal Ga at 2.53 Å", "from_the_defect_Å": 1.55, "in_the_perfect_film": "O at 1.86, 1.86, 1.90, 2.00 and 2.04 Å; nearest metal Ga at 2.83 Å", "moved_from_there_Å": 0.37, "s_electrons_gained_in_r²SCAN": 0.09, "in_the_perfect_film_in_r²SCAN": {"C_Q_MHz": -11.2, "η": 0.72}, "C_Q_MHz": {"r²SCAN": -17.8, "LAK": -19.4, "HSE06": -18.6}, "η": {"r²SCAN": 0.49, "LAK": 0.47, "HSE06": 0.49}}], "other_atoms_within_4_Å": {"columns": "the atom (and its neighbours), its distance from the defect in Å, C_Q in MHz in the perfect film in r²SCAN, the same here in r²SCAN, LAK and HSE06, and η here in r²SCAN", "rows": ["O 86 (Ga3) 2.22 5.13 6.18 5.78 6.39 0.49", "O 147 (Ga2Zn) 2.58 5.66 5.83 5.40 6.03 0.37", "O 84 (Ga3) 2.68 5.56 5.87 5.50 6.02 0.10", "O 159 (Ga3) 2.70 5.57 4.93 4.55 5.14 0.50", "O 109 (Ga3) 2.86 4.94 5.47 5.06 5.71 0.84", "O 108 (Ga2Zn) 3.01 5.86 5.72 5.42 5.89 0.37", "O 102 (Ga3Zn, was Ga2Zn) 3.02 3.70 -3.14 -2.97 -3.28 0.95", "O 133 (Ga3) 3.10 5.63 6.03 5.68 6.22 0.16", "O 149 (Ga2Zn) 3.24 6.05 5.62 5.21 5.85 0.63", "Ga 30 (4 O) 3.29 15.7 -12.4 -12.4 -12.7 0.80", "Ga 47 (4 O) 3.34 -19.5 -24.0 -24.0 -25.1 0.81", "Ga 37 (4 O) 3.39 17.2 19.2 19.2 20.1 0.62", "O 136 (GaZn2) 3.40 -4.08 -3.92 -3.72 -4.04 0.80", "Zn 58 (4 O) 3.45 -16.0 -19.2 -19.2 -19.5 0.88", "Ga 4 (4 O) 3.49 20.2 -26.4 -26.4 -27.5 0.97", "O 165 (Ga2Zn) 3.56 4.83 4.91 4.55 5.10 0.83", "Ga 33 (4 O) 3.56 -13.1 -8.9 -9.1 -9.3 0.17", "Ga 35 (4 O) 3.74 13.1 9.9 10.0 10.2 0.29", "O 119 (Ga2Zn) 3.78 5.20 5.10 4.76 5.27 0.66", "O 158 (Ga2Zn2) 3.81 3.67 3.76 3.46 3.87 0.71", "O 91 (Ga2Zn) 3.87 5.25 5.13 4.84 5.28 0.42", "O 161 (Ga2Zn) 3.89 6.16 6.03 5.61 6.22 0.22", "O 112 (Ga2Zn) 3.94 4.52 4.04 -3.79 4.17 0.96"]}, "run_times": ["r²SCAN ground state, with core levels and field gradients, in VASP, 2 runs (168 atoms): 550 to 887 s each on 16 vCPUs (AMD EPYC, Intel Xeon).", "LAK ground state, with core levels and field gradients, in VASP (168 atoms): 827 s on 16 vCPUs (Intel Xeon).", "HSE06 ground state, with core levels and field gradients, in VASP (168 atoms): 2,876 s on 16 vCPUs (Intel Xeon)."]}